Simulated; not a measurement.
{"formula": "Ag2MgSnTe4", "space_group": "I-4", "property": "infrared spectrum", "method": {"name": "r²SCAN+rVV10, from the harmonic vibrations at Γ and the Born charges, with the response to a field in r²SCAN", "program": "dft", "known_error": "In our tests of r²SCAN on 200 measured infrared and Raman lines of 41 crystals, half of the frequencies were within 1.6% and nine in ten within 7%, soft ones worst, but no intensity was compared with a measurement."}, "notes": ["By symmetry, the optical modes are 3A, seen in Raman spectra alone; and 6B + 6E, seen in both Raman and infrared spectra.", "The lines are at their harmonic, transverse frequencies. Stability away from Γ wasn't calculated. Only some are described one by one, mostly the strongest. Intensities are areas, averaged over directions and for a mole of the formula as it's written. A relative one has the largest as 100. Brackets give the direction of the field that is absorbed. Only the main shares of the kinetic energy are given. A line with no motion named may still stretch bonds.", "The values leave out spin–orbit coupling.", "The remaining notes are on the crystal's structure and ground state.", "r²SCAN+rVV10 puts Cu's and Ag's filled d levels too high, so such a compound's gap is typically 0.6 to 1.1 eV too narrow, and can close.", "With spin–orbit coupling a gap in r²SCAN+rVV10 is usually too narrow, so it needn't be nearer the real one than the gap without."], "caution": "Some of these results are doubtful; see the notes after them.", "structure": {"cell": {"a": 6.453, "c": 12.692}, "sites": [["Ag", "2a", 0, 0, 0], ["Ag", "2c", 0, 0.5, 0.25], ["Mg", "2b", 0, 0, 0.5], ["Sn", "2d", 0, 0.5, 0.75], ["Te", "8g", 0.2482, 0.25, 0.8759]], "relaxed_in": "r²SCAN+rVV10", "starting_structure": "a calculated one from the Alexandria database"}, "values": {"infrared_active_lines": 12, "strongest_line_cm-1": null}, "ground_state": {"method": "r²SCAN+rVV10", "program": "dft", "energy_above_hull_meV_per_atom": 35, "magnetic_order": "none"}, "notes_on_the_results": {"notes": ["The response to a field didn't converge with the k-points. The DFT code puts the error of ε∞ at 1.1. So the spectrum's numbers are only as calculated, and none but the number of lines counts as a value.", "Of the other modes, the infrared spectrum allows those at 47, 51 and 57 cm⁻¹, and forbids those at 118, 119 and 134 cm⁻¹.", "The Born charges, as means over directions and each element's atoms, are 1.12 for Ag, 1.94 for Mg, 2.75 for Sn and −1.73 for Te.", "The highest longitudinal wave lies at 261 cm⁻¹."]}, "run_times": {"this_property": ["r²SCAN+rVV10 finite-difference Γ-point phonons with their ground state (8 atoms, 128 k-points): 6.8 min on 16 vCPUs (AMD EPYC).", "r²SCAN DFPT permittivity and Born charges with their ground state, 2 runs (8 atoms): 1.9 min (128 k-points, 256-point k-mesh for the field's response in a reduced basis) and 17 min (600 k-points, 1,920-point k-mesh for the field's response in a reduced basis) on 16 vCPUs (AMD EPYC).", "Together these used 6.8 vCPU-hours."]}}